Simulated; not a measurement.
{"formula": "Ta4SiTe4", "space_group": "Pbam", "property": "electric field gradients and quadrupole couplings", "method": {"name": "r²SCAN+rVV10", "program": "dft", "known_error": "In our tests on 74 crystals, 83 quadrupole couplings of various elements lay typically 10% from the measured ones, and within 25% four times in five, though small ones can be far off."}, "notes": ["The gradients are for atoms at rest. Vzz is the tensor's principal value of largest size. A coupling is the size of eQVzz/h, for the isotope's tabulated quadrupole moment Q (Stone, IAEA, INDC(NDS)-0833, 2021). A site's number counts its element's sites in the structure's order.", "Spin–orbit coupling is left out, which can move the gradients at and beside Ta and Te. In our tests it moved some heavy elements' by next to nothing, and Bi's in Bi₂Se₃ by over half.", "At Si, Te1, Te2, Te3 and Te4, a coarser mesh of k-points may change the gradient by up to a quarter, or by 0.04 × 10²¹ V/m² where it is small.", "The remaining notes are on the crystal's structure and ground state.", "The ground state's band edges weren't searched for again with spin–orbit coupling, so its gap with that may be too wide. The ground state's two gaps alone don't show whether spin–orbit coupling has inverted the bands."], "caution": "Some of these results are doubtful; see the notes after them.", "structure": {"cell": {"a": 10.658, "b": 18.458, "c": 4.791}, "sites": [["Ta", "4g", 0.0616, 0.1185, 0], ["Ta", "4g", 0.2064, 0.9654, 0], ["Ta", "4h", 0.1024, 0.8915, 0.5], ["Ta", "4h", 0.189, 0.0595, 0.5], ["Si", "4e", 0, 0, 0.25], ["Te", "4g", 0.1715, 0.6028, 0], ["Te", "4g", 0.1761, 0.8127, 0], ["Te", "4h", 0.1037, 0.2059, 0.5], ["Te", "4h", 0.1437, 0.4385, 0.5]], "relaxed_in": "r²SCAN+rVV10", "starting_structure": "a measured one from the Crystallography Open Database"}, "values": {"sites": {"Ta1": {"Vzz_1e21_V_per_m2": 23.3, "asymmetry": 0.73, "Vzz_axis": "at 28° to its shortest bond (to Si)", "isotope": "181Ta", "quadrupole_coupling_size_MHz": 1785, "highest_NQR_line_MHz": 361}, "Ta2": {"Vzz_1e21_V_per_m2": 23.5, "asymmetry": 0.7, "Vzz_axis": "at 28° to its shortest bond (to Si)", "isotope": "181Ta", "quadrupole_coupling_size_MHz": 1801, "highest_NQR_line_MHz": 366}, "Ta3": {"Vzz_1e21_V_per_m2": 23.6, "asymmetry": 0.67, "Vzz_axis": "at 28° to its shortest bond (to Si)", "isotope": "181Ta", "quadrupole_coupling_size_MHz": 1806, "highest_NQR_line_MHz": 369}, "Ta4": {"Vzz_1e21_V_per_m2": 23.2, "asymmetry": 0.78, "Vzz_axis": "at 28° to its shortest bond (to Si)", "isotope": "181Ta", "quadrupole_coupling_size_MHz": 1777, "highest_NQR_line_MHz": 356}, "Si": {"Vzz_1e21_V_per_m2": 2.86, "asymmetry": 0.1}, "Te1": {"Vzz_1e21_V_per_m2": 9.26, "asymmetry": 0.98}, "Te2": {"Vzz_1e21_V_per_m2": -10.1, "asymmetry": 0.86}, "Te3": {"Vzz_1e21_V_per_m2": -10.4, "asymmetry": 0.83}, "Te4": {"Vzz_1e21_V_per_m2": 9.22, "asymmetry": 0.97}}}, "ground_state": {"method": "r²SCAN+rVV10", "program": "dft", "energy_above_hull_meV_per_atom": 0, "magnetic_order": "none"}, "notes_on_the_results": {"notes": ["By Löwdin's projections, Ta1's d orbitals hold 4.19 electrons, and dxy + dx²−y² − (dxz + dyz)/2 − dz² is +0.13, with z along the axis of Vzz; Ta2's d orbitals hold 4.18 electrons, and dxy + dx²−y² − (dxz + dyz)/2 − dz² is +0.14, with z along the axis of Vzz; Ta3's d orbitals hold 4.19 electrons, and dxy + dx²−y² − (dxz + dyz)/2 − dz² is +0.13, with z along the axis of Vzz. These counts move charge from anions to cations, so they compare only between sites with like neighbours, and to about 0.03 electron. A positive imbalance makes Vzz more positive, but uneven p orbitals, which aren't counted, often outweigh it.", "Where the asymmetry is near 1, Vzz's sign and axis say little.", "The remaining notes are on the crystal's structure and ground state.", "The ground state's bands, in r²SCAN+rVV10, touch or overlap only slightly, and that functional can close a real gap."]}, "run_times": {"this_property": ["r²SCAN+rVV10 single point with electric field gradients, 2 runs (36 atoms): 58 s (72 k-points) and 78 s (165 k-points) on 16 vCPUs (AMD EPYC).", "r²SCAN+rVV10 single point (36 atoms, 96 k-points): 1.7 min on 16 vCPUs (AMD EPYC).", "Together these used 64 vCPU-minutes."]}}